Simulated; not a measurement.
{"formula": "Ti4Bi2N", "space_group": "I4/mmm", "property": "magnetic ground state among collinear orders", "method": {"name": "r²SCAN", "program": "dft", "known_error": "On metals with no moment on V to Ni or in an f shell in our tests, it told rightly whether a magnet has a net moment or is an antiferromagnet in 4 of 7, gave moments to 7 of 18 that have no magnetic order, and made weak magnets' moments several times too large. Its competing phases and elements may have used any of our builds. Put on one zero, their energies agreed within 0.13 meV per atom in nine of ten, but about one magnetic run in fifty ended in another state."}, "notes": ["The moments are spins alone, and a site's is that within a sphere whose radius is about 0.4 of its atom's shortest bond.", "A label such as Ti1 counts that element's sites, in the structure's order.", "The values with spin–orbit coupling rest on a further run, with no atom moved and the spins started along c. All the others leave it out.", "r²SCAN can give a metal moments that are too large, or that the real one lacks, and can choose the wrong order."], "caution": "Some of these results are doubtful; see the notes after them.", "structure": {"cell": {"a": 4.255, "c": 14.291}, "sites": [["Ti", "4c", 0, 0.5, 0], ["Ti", "4e", 0, 0, 0.1389], ["Bi", "4e", 0, 0, 0.3502], ["N", "2a", 0, 0, 0]], "relaxed_in": "r²SCAN", "starting_structure": "a calculated one from the Alexandria database"}, "values": {"magnetic_order": "antiferromagnetic", "kind_of_order_is_decided_in_this_method": true, "net_moment_μB_per_formula_unit": 0.0, "site_moments_μB": {"Ti1": [0.1, -0.1], "Ti2": [0.72, -0.72], "Bi": [0.05, -0.05]}, "with_spin_orbit": {"sizes_of_spin_moments_μB": {"Ti": {"from": 0.1, "to": 0.73}}}, "without_it_on_the_same_k_points": {"sizes_of_spin_moments_μB": {"Ti": {"from": 0.1, "to": 0.72}}}, "list_of_orders": [{"order": "the ground state's order (spins opposed in all of the Ti2–Ti2 pairs at 3.96 Å and none at 4.38 Å)", "energy_meV_per_magnetic_atom": -33}, {"order": "spins opposed in all of the Ti2–Ti2 pairs at 3.96 Å and all at 4.38 Å", "energy_meV_per_magnetic_atom": -19.9}, {"order": "spins opposed in half of the Ti1–Ti2 pairs at 2.91 Å, none of the Ti2–Ti2 pairs at 3.96 Å, all of the bridged Ti1–Ti1 pairs at 4.25 Å, half of the Ti2–Ti2 pairs at 4.38 Å and all of the Ti1–Ti1 pairs at 7.14 Å", "energy_meV_per_magnetic_atom": -19.0}, {"order": "parallel spins", "energy_meV_per_magnetic_atom": 0}, {"order": "spins opposed in half of the Ti1–Ti2 pairs at 2.91 Å, all of the Ti2–Ti2 pairs at 3.96 Å, all of the bridged Ti1–Ti1 pairs at 4.25 Å, half of the Ti2–Ti2 pairs at 4.38 Å and all of the Ti1–Ti1 pairs at 7.14 Å", "energy_meV_per_magnetic_atom": 3.6}]}, "ground_state": {"method": "r²SCAN", "program": "dft", "energy_above_hull_meV_per_atom": 68}, "notes_on_the_results": {"notes": ["By their coarse meshes of k-points, the list's energies can be several meV off.", "Spins are opposed in all of the Ti2–Ti2 pairs at 3.97 Å and in none at 4.25 Å. The spins form (001) layers 3.2 to 4.0 Å apart, two up and two down. The pairs that N bridges at over 140° are Ti–N–Ti at 3.97 Å (180°), all opposed.", "This is the lowest state found from 13 collinear starts. The list's distances and energies, per magnetic atom, are from rougher runs with fewer k-points, on the structure relaxed from parallel spins. With the two compared states relaxed and with the full k-points, this state lies 34 meV per magnetic atom below parallel spins. The list leaves out further states, from −18.6 up. The atoms that count as magnetic here are half of the Ti."]}}